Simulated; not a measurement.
{"formula": "MoSeS", "space_group": "R3m", "property": "orbital make-up of the electronic states", "method": {"name": "r²SCAN+rVV10, with Löwdin's projections of the states", "program": "our DFT code", "known_error": "In our tests on 61 crystals, our DFT code and VASP agreed within 0.05 eV on a centre and 1 point on a share nine times in ten, but another choice of orbitals often changes a share by 10 to 60% of itself, and typically moves a centre by 0.1 eV, or by 0.3 for an early metal's d and 0.7 for a metal's p."}, "notes": ["Our DFT code projects the states on free atoms' orbitals, made orthogonal by Löwdin's method, and our own script averages over energy, so counts and shares are approximate.", "A shell's centre is the mean energy of the middle 80% of its filled states, over all its element's atoms, and its marks are the means around their 10% and 90% points. Its count includes its share of the bonds, so a formally empty shell has one too.", "Energies are from the valence-band top, and states are counted down to −17 eV. A shell may have gaps between its marks, so its centre is a mean and needn't be a level. Weight in a distant band can pull a mark far out, and the centre too.", "The shares of the highest filled and the lowest empty state are means over any states that are degenerate with them. Those within 0.3 eV can differ, since a flatter band nearby can outweigh that state.", "The rest of the states lies in shells that aren't named, such as most elements' outer s, or in no orbital, as between the atoms. Most metals' empty p shells aren't projected on, so their neighbours' counts and shares take in part of that weight.", "These states are calculated without spin–orbit coupling, which would split Se 4p."], "caution": "The crystal's structure or ground state is in some doubt; see the notes after the results.", "values": {"filled_shells": {"Mo 4d": {"electrons_per_atom": 5.2, "centre_eV": -3.39, "lower_mark_eV": null, "upper_mark_eV": -1.1}, "Se 4p": {"electrons_per_atom": 4.2, "centre_eV": -3.73, "lower_mark_eV": -6.1, "upper_mark_eV": -1.7}, "S 3p": {"electrons_per_atom": 4.3, "centre_eV": -3.89, "lower_mark_eV": -6.0, "upper_mark_eV": -1.6}}, "shares_within_0.3_eV_of_the_valence_band_top_percent": {"Mo 4d": 58, "S 3p": 24, "Se 4p": 11, "the rest": 6}, "shares_within_0.3_eV_of_the_conduction_band_bottom_percent": {"Mo 4d": 66, "Se 4p": 17, "S 3p": 11, "the rest": 7}, "shares_of_the_highest_filled_state_percent": {"Mo 4d": 60, "S 3p": 23, "Se 4p": 10, "the rest": 7}, "shares_of_the_lowest_empty_state_percent": {"Mo 4d": 57, "Se 4p": 23, "S 3p": 14, "the rest": 7}}, "structure": {"cell": {"a": 3.241, "c": 19.07}, "sites": [["Mo", "3a", 0, 0, 0], ["Se", "3a", 0, 0, 0.2447], ["S", "3a", 0, 0, 0.4131]], "relaxed_in": "r²SCAN+rVV10", "starting_structure": "a calculated one from the Open Quantum Materials Database"}, "ground_state": {"method": "r²SCAN+rVV10", "program": "our DFT code", "energy_above_hull_meV_per_atom": 7, "magnetic_order": "none"}, "notes_on_the_results": {"notes": ["Part of Mo 4d lies far down, among the s bands, which pull its lower mark down to −8.3 eV, so that isn't given as a value.", "The remaining notes are on the crystal's structure and ground state.", "At its size, the gap in r²SCAN+rVV10 is typically 20 to 40% too narrow, by our tests, and can be under half the real one."]}, "run_times": {"this_property": ["Our DFT code, r²SCAN+rVV10 single point with density of states (3 atoms, 9×9×9 k-mesh, 20×20×20 k-mesh for the density of states): 9 s on 16 vCPUs (AMD EPYC)."]}}